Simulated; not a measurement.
{"film": "amorphous In–Zn oxide (In:Zn = 2:1)", "defect": "one added H", "method": "Plane-wave PAW DFT in VASP 6.6.1, with the potentials In_d, Ga_d_GW, Zn, O and H, at 450 eV, in a periodic amorphous cell of about 72 metal atoms, made self-consistent at the one k-point (¼, ¼, ¼). Each run begins with a rough one in PBEsol, which in a charged cell gives a BRMIX warning, as it starts from neutral atoms. Every run is a single point at a structure that r²SCAN relaxed in our DFT code, in a cell that a learned potential had quenched. A defect's structure is a minimum from a search about one site. It needn't be the lowest there, nor its charge the stable one. The cell has one defect for about 100 O, and a uniform background cancels any charge. Its O are matched to the perfect film's by the least movement, which also names any vacant site, and a distance from the defect is from the nearest of that site and its H. r²SCAN and LAK are meta-GGAs, and HSE06 is a screened hybrid. A shift is a core electron's binding energy, as XPS sees it, less its element's mean in the perfect cell. An initial-state shift has no hole, and is that of the depth of r²SCAN's 1s level, for the metals too. A shift with the hole comes from the cost in total energy of taking an electron from one atom's O 1s, In 3d, Ga 2p or Zn 2p shell and out of the cell, while the valence electrons relax, without spin, and the atoms and the other core electrons are held. That cost less the 1s level's depth is set against its mean over eight O, or two atoms of that metal, drawn at random from the perfect cell, and the difference is added to the initial-state shift. A defect's cell is aligned with the perfect one on the levels of the half of the atoms that lie furthest from the defect. The atoms described are any hydroxyl's O, the nearest metal to any H on metal and, where electrons are trapped, the nearby metal or pair of metals whose spheres gain most s electrons in r²SCAN. Beside an H, those must also match the metals that hold the electrons in our DFT code. If that leaves no O or no metal, the most changed one is added, which is that within 4 Å whose 1s level the defect moves most, up or down. In, Ga and Zn count as bonded to O within 2.65, 2.35 and 2.5 Å, and to H within 2.45, 2.2 and 2.25, and H to O within 1.3.", "film's_making": "The film is modelled by 8 cubic, periodic and stoichiometric cells of 168 atoms, with no surface and no hydrogen of their own. A learned potential cooled each from a melt, at 30 K/ps from 1,900 to 700 K, at no pressure. Most compositions were cooled more slowly, but those like this one then tend to crystallise. r²SCAN relaxed the cells to zero pressure, though a cube keeps a shear stress of about 1 GPa, and aged them: it put a vacancy (neutral, and +2) or a proton at each O, or a hydride beside each metal atom, relaxed, undid that and relaxed again, and kept any form that was over 0.04 eV lower with no O–O or metal–metal bond. A wider search can still find lower ones. A sputtered or ALD film isn't made so, and its structure may differ.", "known_errors": "An initial-state shift can have the wrong sign beside a defect: in our first 450 or so defects, r²SCAN's hole added 0.4 to 1.0 eV at a hydroxyl, and took 0.3 to 1.0 eV from a metal with trapped electrons, 0.2 ± 0.1 from a hydride's metal and 0.1 ± 0.2 from an O beside a vacancy. Beside a charged defect that was alone, with no free carriers, the shifts would be roughly 0.2 eV higher for each positive charge and lower for each negative one, which can be 100% of them, and that isn't added. The few drawn atoms leave the zero of the shifts with a hole unsure by about 0.04 eV, or 8% of a shift of 0.5 eV. In five defects' cells, a cutoff of 600 eV or four k-points moved r²SCAN's shifts by at most 0.01 eV, or 2% of their mean size. Between gases, such shifts were within about 5% of those of PySCF with all electrons, though each metal had only two or three gases. No larger cell was tried, and no second code has repeated a film.", "lab_check": "Against hydroxyls' measured O 1s shifts in eight crystalline hydroxides and oxyhydroxides, r²SCAN's were 14% (0.16 eV) off on average, mostly too small, which passes our bar of 25%. LAK's and HSE06's were 12% off. In amorphous InGaZnO₄, ZnGa₂O₄ and ZnAl₂O₄, seven separations of O 1s from a metal's line, less the same in that metal's own oxide, were 92% (0.23 eV) off in r²SCAN, which misses that bar, though the sources themselves scatter by 0.1 to 0.3 eV. The shifts of metal–metal bonds in GaSe and InSe had the right sign and were 33% too small, but are too few for a test. No shift at a vacancy or a hydride was checked.", "series": "XPS shifts: added H atoms in amorphous In–Zn oxide (In:Zn = 2:1)", "cell": {"name": "cell 4, site 144", "atoms_with_no_defect": "In48 Zn24 O96", "side_Å": 13.02, "film's_density_g/cm³": 6.48}, "charge": "+1", "hydrogen_is": "a hydroxyl", "atoms_within_4_Å_of_the_defect_or_described_below,_by_their_numbers_in_this_cell,_xyz_in_Å": "H 168: 0.00 0.00 0.00; O 166: -0.44 0.74 -0.55; O 113: 0.76 -1.24 0.63; In 40: 1.54 -1.50 -1.35; In 6: -2.21 1.20 0.53; Zn 71: 0.36 -0.83 2.58; In 21: 1.20 2.09 -1.39; O 92: -1.70 0.08 2.24; Zn 69: -1.11 0.20 -2.63; O 107: 2.61 0.37 -1.39; In 46: -0.62 -2.89 0.72; O 144: 0.09 -1.29 -2.84; O 102: 1.83 2.69 0.55; O 80: -2.64 -2.35 0.45; O 154: -0.46 1.99 -2.93; O 91: 0.42 -3.40 -1.04; O 101: 1.31 0.70 3.43; O 150: -0.92 -2.39 2.80; O 81: -2.66 2.75 -0.95; In 35: 1.46 2.62 2.60", "atoms": [{"line": "O 1s of atom 166", "is": "a hydroxyl's O", "neighbours_(and_how_many_O_each_metal_has)": "In at 2.13 Å (5 O), Zn at 2.25 Å (4 O), In at 2.28 Å (6 O); H at 1.018 Å", "from_the_defect_Å": 1.02, "in_the_perfect_film": "Zn at 2.04 Å (4 O), In at 2.11 Å (5 O), In at 2.18 Å (6 O)", "moved_from_there_Å": 0.29, "initial-state_shift_in_r²SCAN_eV": 0.87, "of_which_the_change_from_the_perfect_film_eV": 1.03, "shift_with_the_hole_eV": {"r²SCAN": 1.41, "LAK": 1.53, "HSE06": 1.44}}, {"line": "Zn 2p of atom 69", "is": "the most changed metal within 4 Å", "neighbours": "O at 1.92, 1.93, 1.93 and 2.25 Å; nearest metal In at 3.23 Å", "from_the_defect_Å": 2.86, "in_the_perfect_film": "O at 1.94, 1.97, 1.98 and 2.04 Å; nearest metal In at 3.14 Å", "moved_from_there_Å": 0.06, "initial-state_shift_in_r²SCAN_eV": 0.15, "of_which_the_change_from_the_perfect_film_eV": 0.3, "shift_with_the_hole_eV": {"r²SCAN": 0.12, "LAK": 0.09, "HSE06": 0.16}}], "other_atoms_within_4_Å": {"columns": "the atom (and its neighbours), its distance from the defect in Å, its initial-state shift in r²SCAN, and the change in that from the perfect film, in eV", "rows": ["O 113 (In2Zn, was In3Zn) 1.58 -0.16 -0.13", "In 40 (5 O) 2.54 0.15 -0.05", "In 6 (5 O) 2.57 -0.03 0.04", "Zn 71 (5 O) 2.73 0.03 0.05", "In 21 (6 O) 2.78 0.26 0.17", "O 92 (In3Zn, was In2Zn) 2.82 0.01 0.07", "O 107 (In4) 2.98 0.43 0.13", "In 46 (5 O) 3.04 -0.21 -0.12", "O 144 (In2Zn, was In3Zn) 3.12 -0.23 -0.04", "O 102 (In2Zn2) 3.30 0.12 0.00", "O 80 (In2Zn) 3.56 -0.25 -0.09", "O 154 (In2Zn2) 3.57 -0.01 0.26", "O 91 (In4) 3.58 0.31 0.05", "O 101 (In2Zn2) 3.74 0.26 0.12", "O 150 (In3Zn, was In3Zn2) 3.79 -0.37 -0.09", "O 81 (In2Zn2) 3.94 0.35 0.05", "In 35 (5 O) 3.97 0.12 0.02"]}, "initial-state_shifts_in_r²SCAN_of_the_cell's_95_O_other_than_a_hydroxyl's": {"mean_change_from_the_perfect_film_of_the_11_within_4_Å_eV": 0.03, "greatest_eV": {"here": 0.68, "at_the_same_sites_in_the_perfect_film": 0.6}, "number_over_+0.8_eV": {"here": 0, "at_the_same_sites_in_the_perfect_film": 0}}, "rough_addition_to_the_shifts_beside_the_defect_if_it_were_alone,_with_no_background_or_free_carriers,_as_a_point_charge_in_the_film's_calculated_static_permittivity_eV": 0.18, "mean_seconds_for_one_hole_on_16_vCPUs,_with_the_last_two_starting_from_r²SCAN's_orbitals": {"the start in PBEsol": 210, "r²SCAN": 376, "LAK": 507, "HSE06": 2212}, "run_times": ["r²SCAN ground state, with core levels and field gradients, in VASP, 2 runs (168 to 169 atoms): 342 to 707 s each on 16 vCPUs (AMD EPYC).", "single points with a core hole in r²SCAN, then LAK, then HSE06, in VASP, 2 runs (169 atoms): 3,108 to 3,508 s each on 16 vCPUs (Intel Xeon).", "LAK ground state, with core levels and field gradients, in VASP (169 atoms): 662 s on 16 vCPUs (AMD EPYC).", "HSE06 ground state, with core levels and field gradients, in VASP (169 atoms): 2,917 s on 16 vCPUs (AMD EPYC)."]}